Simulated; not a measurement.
{"material": "amorphous Ge₃₈As₂₃Te₃₉", "family": "infrared chalcogenide glasses", "design": {"base": "Ge", "second": "Te", "second_percent": 39, "third": "As", "third_percent": 23, "fourth": null, "fourth_percent": 0}, "nominal_atomic_percent": {"As": 23.0, "Ge": 38.0, "Te": 39.0}, "method": "One cell of this glass, which learned potentials quenched from the melt and DFT then relaxed. One cell's values scatter about the glass's. The melts were cooled under a load, which was chosen to bring six trial glasses near their measured densities. So fast a quench leaves more disorder than a real glass has, and the composition may really crystallise or unmix. VASP then calculated the cells in r²SCAN+rVV10 at one k-point, without spin. A cell counts as relaxed if no force is over 0.15 eV/Å. A learned potential proposes how the ions follow a strain or a field, and directions in which it slides are pinned. That can leave one cell's modulus a fifth too high. The moduli are Voigt's averages, an upper bound. Neighbours are counted within 0.4 Å of the sum of their covalent radii but not across four-membered rings, and their means are over the atoms. The mean bond length averages each kind of bond's median. The formation energy is from the elements' crystals and molecules, whose runs had their own cutoff and k-meshes, with no correction. The electrons' responses are plain r²SCAN's. The spectrum is of independent electrons on a finer mesh, with the empty bands raised by HSE06's shift. Tauc's line is fitted where α is 100,000 to 400,000 per cm. The index is at 1550 nm, from that spectrum alone. The index leaves out the defects' absorption, below the Tauc gap or under 0.25 eV in r²SCAN. A nearly gapless cell's index can be a fifth from the others'.", "check_against_measurements": {"summary": "Against measurements on chalcogenide films and glasses, this method's mean error, and its root-mean-square error in a change, were: density 3% low and 4% (32 cases, and 1 with no value); Young's modulus 14% low and 20% (32 cases); index 7% high and 11% (18 cases); dielectric constant κ 4% high and 24% (8 cases, and 2 with no value); Tauc gap 22% low and 29% (27 cases). Over amorphous materials of all sorts, they were 1% high and 2% for 50 bond lengths, and 1% high and 13% for 53 coordination numbers. Between like materials the Tauc gap did no better than predicting no change. There were too few cases to judge dielectric constant κ. No formation energy or thermal conductivity was compared.", "properties": {"density": {"bar": "met", "least_change_taken_as_resolved": "10%"}, "Young's modulus": {"bar": "missed, with an error in a change of 20%, against a bar of 13% and 44% for predicting no change", "least_change_taken_as_resolved": "22%"}, "refractive index": {"bar": "missed, with an error in a change of 11%, against a bar of 3.5% and 22% for predicting no change", "least_change_taken_as_resolved": "13%"}, "mean bond length": {"bar": "missed, with an error in a change of 2.7% among films, against a bar of 2% and 22% for predicting no change", "least_change_taken_as_resolved": "4%"}, "mean coordination number": {"bar": "missed, with an error in a change of 13% (15% among films), against a bar of 10% and 69% for predicting no change", "least_change_taken_as_resolved": "17%"}}, "failed": {"Tauc gap, between like materials": "an error in a change of 29%, against a bar of 9% and 24% for predicting no change"}}, "atoms_in_the_cell": {"As": 22, "Ge": 37, "Te": 38}, "density_g_per_cm3": 5.339, "youngs_modulus_gpa": 31.2, "mean_coordination": 3.093, "mean_bond_length_angstrom": 2.622, "formation_energy_ev_per_atom": 0.085, "bulk_modulus_gpa": 21.315, "shear_modulus_gpa": 12.42, "failures": [], "structure_from_the_learned_potential": {"cubic_cell_side_angstrom": 14.22, "positions_angstrom": {"As": [[7.438, 7.755, 1.79], [1.166, 5.504, 13.159], [6.161, 9.453, 3.04], [10.404, 0.018, 10.823], [7.526, 5.858, 7.431], [10.051, 2.775, 4.586], [11.707, 1.469, 5.911], [0.598, 3.643, 0.542], [10.397, 11.951, 9.972], [11.13, 7.749, 9.668], [11.739, 8.565, 11.904], [4.788, 2.538, 8.087], [4.321, 13.676, 12.108], [13.239, 2.789, 11.138], [7.396, 0.112, 5.037], [0.76, 8.653, 8.019], [10.557, 10.719, 12.132], [7.938, 6.986, 11.94], [8.364, 2.034, 6.255], [5.32, 6.921, 7.151], [10.092, 1.246, 7.827], [6.577, 10.464, 13.148]], "Ge": [[1.984, 2.342, 13.251], [9.458, 10.962, 4.446], [0.989, 14.047, 5.055], [6.598, 8.055, 13.686], [7.618, 4.683, 12.791], [4.384, 9.478, 10.013], [2.157, 2.708, 2.426], [12.637, 9.257, 8.449], [12.391, 6.531, 3.069], [3.051, 0.118, 1.873], [3.367, 2.01, 6.113], [11.26, 12.552, 1.06], [11.173, 13.405, 4.862], [9.417, 8.935, 0.912], [0.629, 6.213, 2.688], [3.585, 13.152, 7.813], [8.881, 11.401, 0.337], [6.427, 9.125, 7.079], [13.727, 0.882, 1.501], [12.645, 12.032, 6.486], [4.22, 11.434, 13.274], [11.122, 5.266, 13.689], [3.143, 8.336, 1.014], [9.998, 7.424, 13.236], [6.538, 3.673, 6.722], [14.007, 3.428, 6.555], [4.361, 2.796, 13.83], [13.121, 5.039, 12.274], [12.879, 6.061, 10.033], [12.601, 0.08, 12.169], [12.801, 3.892, 8.859], [7.732, 9.124, 4.957], [6.348, 13.177, 10.773], [0.373, 7.155, 6.078], [4.879, 4.925, 0.847], [3.169, 3.92, 4.448], [6.438, 10.663, 10.684]], "Te": [[2.541, 13.158, 10.278], [4.133, 10.393, 7.525], [5.431, 0.854, 0.935], [13.25, 12.793, 2.896], [11.314, 0.927, 0.206], [2.056, 5.168, 6.683], [8.416, 6.566, 5.04], [7.365, 11.812, 2.648], [7.413, 4.406, 1.136], [8.652, 12.55, 6.546], [1.614, 2.934, 10.762], [12.927, 11.848, 9.254], [2.607, 9.798, 11.899], [14.108, 2.532, 3.779], [11.588, 9.656, 6.114], [3.927, 6.405, 2.811], [0.995, 11.598, 6.285], [1.094, 8.514, 4.023], [1.106, 6.899, 9.918], [10.232, 3.789, 8.478], [12.757, 11.608, 13.271], [4.316, 6.818, 13.248], [6.129, 0.169, 8.388], [3.267, 11.536, 1.472], [4.783, 6.895, 9.707], [1.299, 14.104, 13.705], [5.868, 3.538, 4.235], [11.379, 8.965, 2.586], [3.737, 14.004, 4.686], [11.038, 4.558, 1.964], [9.856, 3.516, 12.275], [5.681, 3.321, 11.637], [0.531, 7.625, 0.398], [8.089, 9.482, 9.069], [12.221, 6.018, 5.704], [9.085, 0.79, 3.075], [8.262, 14.033, 12.361], [1.178, 1.211, 7.463]]}}, "structure_relaxed_by_dft": {"cubic_cell_side_angstrom": 14.188, "positions_angstrom": {"As": [[7.435, 7.712, 1.708], [1.285, 5.511, 13.017], [6.09, 9.415, 2.889], [10.272, 0.05, 10.859], [7.534, 5.899, 7.472], [9.97, 2.905, 4.786], [11.792, 1.469, 5.805], [0.846, 3.844, 0.682], [10.136, 11.962, 9.996], [11.053, 7.623, 9.614], [11.716, 8.559, 11.782], [4.788, 2.443, 8.146], [3.859, 13.666, 11.956], [13.277, 2.707, 11.093], [7.396, 0.124, 4.983], [0.771, 8.823, 8.115], [10.336, 10.609, 12.085], [8.057, 6.939, 11.857], [8.345, 1.941, 6.404], [5.287, 6.845, 7.063], [10.253, 1.078, 7.751], [6.545, 10.505, 13.061]], "Ge": [[2.003, 2.33, 13.293], [9.381, 10.923, 4.364], [0.99, 14.025, 4.953], [6.643, 8.062, 13.551], [7.683, 4.654, 12.747], [4.375, 9.459, 9.958], [2.613, 2.84, 2.328], [12.514, 9.19, 8.372], [12.541, 6.528, 3.078], [3.246, 0.132, 1.873], [3.42, 1.98, 6.107], [11.118, 12.412, 1.25], [11.136, 13.463, 4.631], [9.432, 8.919, 0.892], [0.886, 6.22, 2.674], [2.878, 13.095, 7.887], [8.805, 11.35, 0.265], [6.351, 9.073, 7.013], [13.54, 0.758, 1.515], [12.485, 12.144, 6.517], [4.146, 11.459, 13.245], [11.224, 5.243, 13.756], [3.238, 8.386, 0.738], [10.063, 7.382, 13.228], [6.561, 3.662, 6.84], [13.854, 3.51, 6.468], [4.427, 2.712, 13.757], [13.169, 4.946, 12.258], [12.837, 6.0, 10.042], [12.483, 14.183, 12.23], [12.828, 3.829, 8.842], [7.639, 9.096, 4.871], [6.094, 13.336, 10.749], [0.543, 7.277, 6.15], [4.862, 4.881, 0.881], [3.178, 3.981, 4.607], [6.367, 10.793, 10.583]], "Te": [[1.962, 12.766, 10.374], [4.112, 10.368, 7.444], [5.626, 0.696, 0.694], [13.367, 12.642, 2.918], [11.022, 0.776, 0.264], [2.053, 5.198, 6.89], [8.455, 6.564, 5.07], [7.315, 11.806, 2.561], [7.424, 4.411, 1.128], [8.659, 12.52, 6.465], [1.685, 2.884, 10.775], [12.658, 11.763, 9.272], [2.641, 9.64, 11.949], [0.287, 2.327, 3.554], [11.515, 9.717, 6.034], [4.021, 6.564, 2.744], [0.9, 11.538, 6.425], [1.209, 8.573, 4.019], [1.078, 6.947, 9.971], [10.239, 3.64, 8.469], [12.522, 11.524, 13.245], [4.41, 6.705, 13.107], [5.888, 0.04, 8.209], [3.292, 11.532, 1.552], [4.784, 6.851, 9.633], [1.281, 14.076, 13.929], [5.86, 3.65, 4.351], [11.512, 8.942, 2.431], [3.796, 13.919, 4.748], [11.043, 4.577, 2.099], [9.974, 3.515, 12.264], [5.675, 3.419, 11.543], [0.579, 7.585, 0.337], [8.024, 9.474, 9.015], [12.363, 6.123, 5.811], [9.046, 1.071, 3.093], [8.116, 14.14, 12.382], [1.229, 1.221, 7.453]]}}, "run_times": ["melt and quench on a learned NEP in LAMMPS, and an anneal on PET-MAD-S 1.6, 6 runs (97 to 103 atoms): 730 to 1,059 s each on 4 vCPUs (AMD EPYC, Intel Xeon).", "r²SCAN+rVV10 relaxation in VASP, 6 runs (97 to 103 atoms): 536 to 1,422 s each on 16 vCPUs (AMD EPYC, Intel Xeon).", "r²SCAN response to a field in VASP, 3 runs (97 to 103 atoms): 2,798 to 3,577 s each on 16 vCPUs (AMD EPYC).", "r²SCAN+rVV10 force constants in VASP, 3 runs (97 to 103 atoms): 661 to 950 s each on 16 vCPUs (AMD EPYC, Intel Xeon).", "r²SCAN+rVV10 elastic constants in VASP, 6 runs (97 to 103 atoms): 694 to 1,572 s each on 16 vCPUs (AMD EPYC).", "HSE06 levels in VASP, 4 runs (97 to 103 atoms): 201 to 470 s each on 16 vCPUs (AMD EPYC, Intel Xeon).", "r²SCAN optical spectrum in VASP, 4 runs (97 to 103 atoms): 552 to 908 s each on 16 vCPUs (AMD EPYC, Intel Xeon).", "r²SCAN response to a field in VASP, with no result: 105 s on 16 vCPUs (AMD EPYC)."]}